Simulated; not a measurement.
{"formula": "CaAu5Zn2", "space_group": "Immm", "property": "Bader charges", "method": {"name": "r²SCAN, with Bader's analysis of the density", "program": "our DFT code", "known_error": "In our tests on over 100 crystals, our DFT code's and VASP's mean charges of an element differed by 0.01 e in the median, and by about 0.3 e at most, in perchlorates, where our DFT code's match a calculation with all the electrons."}, "notes": ["Sites are numbered by element in the order of the structure's list, and are given only where an element's atoms differ by 0.05 e or more.", "A Bader charge is not an oxidation state: in a salt it's usually smaller, and in an alloy it also counts how the atoms share the space.", "Our own script averages the atoms' charges, and gives any maximum of the density on a bond between two like atoms of a non-metal or metalloid to those atoms.", "Electrons between the atoms, as in an electride, count as an atom's unless the density has a maximum there.", "The values leave out spin–orbit coupling."], "structure": {"cell": {"a": 3.977, "b": 7.272, "c": 10.691}, "sites": [["Ca", "2a", 0, 0, 0], ["Au", "2d", 0.5, 0, 0.5], ["Au", "8l", 0, 0.2069, 0.3636], ["Zn", "4j", 0.5, 0, 0.2564]], "relaxed_in": "r²SCAN", "starting_structure": "a calculated one from the Alexandria database"}, "values": {"mean_charges_e": {"Ca": 1.5, "Au": -0.49, "Zn": 0.48}, "charges_of_unlike_sites_e": {"Au1": -0.29, "Au2": -0.54}, "mean_basin_volumes_Å3": {"Ca": 14.4, "Au": 22.7, "Zn": 13.2}}, "ground_state": {"method": "r²SCAN", "program": "our DFT code", "energy_above_hull_meV_per_atom": 100, "magnetic_order": "none"}, "run_times": {"this_property": ["Our DFT code, r²SCAN single point with Bader charges (8 atoms, 540 k-points): 62 s on 4 vCPUs (Intel Xeon)."]}}